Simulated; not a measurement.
{"material": "amorphous Hf₀.₈La₀.₂O₁.₉ on Ge", "family": "amorphous oxides melted in DFT on cubic channels", "design": {"channel": "Ge", "host": "Hf", "guest": "La", "share": 0.2, "nitrogen": 0}, "what": "one periodic stack of amorphous Hf₀.₈La₀.₂O₁.₉ and Ge(001), with two interfaces", "formula": "Hf32La8Ge88O92", "method": "A stack is periodic, with two abrupt interfaces on Ge(001), and has no native oxide, interlayer, hydrogen or fixed charge. The insulator has just enough extra anions to take the electrons of the faces' cut bonds. The insulator was first melted and quenched between the faces by the learned potential PET-MAD. It was melted again by Langevin dynamics in r²SCAN (420 eV, Γ point, steps of 3 fs, every mass set to 25 u), for 3.6 ps at 4500 K, and cooled over 8.1 ps. The channel was held as the potential had left it, and its outer three planes were freed below 1100 K. Then r²SCAN relaxed it for up to about eight steps at one k-point, with the channel's inner planes held, and lined up the two sides by the potentials at their atoms. The insulator's edges are medians over 6 cells of the glass alone, which PET-MAD quenched and r²SCAN relaxed. They are from PBE0 with 1/ε∞ of exact exchange, in one snapshot of PET-MAD's zero-point and 300 K vibrations. The channel's edges are HSE06's at r²SCAN's lattice, with the valence edge raised as spin–orbit coupling raises r²SCAN's. The code is our DFT code, but for the channel's lattice and spin–orbit shift and the glass's ε∞, which are VASP's.", "check_against_measurements": {"summary": "This method failed its check, on eight pairs whose measured values were already known, all by internal photoemission in one group. The insulator's conduction edge over the channel's valence edge was 0.46 eV off about its mean miss (root mean square), where 0.35 was asked. The same stacks gave about 0.6 without the DFT melt, and one value for every pair would give 0.22. The edge lay 0.4 eV too low on silicon, on average, with ZrO₂'s 0.9 eV too low, and 0.4 eV too high on Ge and GaAs. Barriers for holes weren't scored. The channel's gap, which the barrier for electrons subtracts, is unchecked, as are the density, the permittivity and the bonds.", "properties": {}}, "caveats": ["The channel's faces keep much of the shape that the potential gave them. In trials, about three quarters of silicon's bonds to the insulator outlasted the DFT melt, and a third of Ge's and GaAs's. A silica-rich glass may melt only in part, as half or more of a silica layer's bonds outlasted it too.", "A stack has a gap if r²SCAN gives it over 0.3 eV at its one k-point. The others are averaged in, and the mean is unsound if they are the majority.", "By our own rule, a cell is partly crystallised if its cations' strongest Bragg peak is over half a perfect crystal's. Glassy ones have 0.15 to 0.4 of it, and some lie between.", "The hybrid's gaps of these glasses can miss those of real films by about 2 eV either way. Silica's is 9.9 eV against a measured 8.9 (Afanas'ev and Stesmans, 2000)."], "against_photoemission": "This very pair wasn't compared. In the check's HfO₂ on Ge, the insulator's conduction edge over the channel's valence edge is 0.55 eV above one group's measured value, and the barrier for holes is within 0.1 eV of what follows from that group's gap of the insulator. This design may miss by another amount.", "this_stack": {"electron_barrier_ev": 2.849, "hole_barrier_ev": 2.759, "r2scan_gap_at_one_k_point_ev": 0.44}, "mean_of_all_stacks": {"electron_barrier_ev": 2.827, "hole_barrier_ev": 2.778, "percent_with_a_gap": 75.0}, "partly_crystallised": false, "strongest_bragg_peak_of_the_cations": 0.271, "mean_atom_of_the_channel_faces": {"bonds_to_insulator_anions": 2.0, "bonds_to_insulator_cations": 0.062, "bonds_along_the_face": 0.0, "share_with_under_four_bonds": 0.125}, "largest_force_left_ev_angstrom": 0.077, "without_the_dft_melt": {"electron_barrier_ev": 2.772, "hole_barrier_ev": 2.827}, "share_of_face_bonds_that_outlasted_the_dft_melt": 0.25, "share_of_insulator_bonds_that_outlasted_it": 0.14, "oxygen_oxygen_bonds": 0, "structure_from_learned_potential": {"lattice_angstrom": [[11.361, 0.0, 0.0], [0.0, 11.361, 0.0], [0.0, 0.0, 31.021]], "sites_fractional": [["Ge", 0.0266, 0.0326, 0.4532], ["Ge", 0.2427, 0.2267, 0.4531], ["Ge", 0.9597, 0.4508, 0.4644], ["Ge", 0.2383, 0.7745, 0.4649], ["Ge", 0.5452, 0.0526, 0.4558], ["Ge", 0.7541, 0.256, 0.4451], ["Ge", 0.5222, 0.5459, 0.4707], ["Ge", 0.7511, 0.7389, 0.4613], ["Ge", 0.1225, 0.3753, 0.416], ["Ge", 0.3874, 0.1289, 0.4078], ["Ge", 0.1315, 0.886, 0.4101], ["Ge", 0.3673, 0.6342, 0.4214], ["Ge", 0.6179, 0.3967, 0.415], ["Ge", 0.8849, 0.1304, 0.406], ["Ge", 0.6332, 0.8815, 0.4168], ["Ge", 0.8806, 0.6144, 0.4159], ["Ge", 0.0081, 0.2576, 0.3644], ["Ge", 0.2579, 0.0035, 0.3645], ["Ge", 0.0023, 0.7504, 0.3691], ["Ge", 0.2518, 0.5036, 0.3709], ["Ge", 0.5054, 0.263, 0.366], ["Ge", 0.7537, 0.9994, 0.3666], ["Ge", 0.4984, 0.7531, 0.3712], ["Ge", 0.7509, 0.505, 0.367], ["Ge", 0.125, 0.125, 0.3205], ["Ge", 0.375, 0.375, 0.3205], ["Ge", 0.125, 0.625, 0.3205], ["Ge", 0.375, 0.875, 0.3205], ["Ge", 0.625, 0.125, 0.3205], ["Ge", 0.875, 0.375, 0.3205], ["Ge", 0.625, 0.625, 0.3205], ["Ge", 0.875, 0.875, 0.3205], ["Ge", 0.0, 0.0, 0.2747], ["Ge", 0.25, 0.25, 0.2747], ["Ge", 0.0, 0.5, 0.2747], ["Ge", 0.25, 0.75, 0.2747], ["Ge", 0.5, 0.0, 0.2747], ["Ge", 0.75, 0.25, 0.2747], ["Ge", 0.5, 0.5, 0.2747], ["Ge", 0.75, 0.75, 0.2747], ["Ge", 0.125, 0.375, 0.2289], ["Ge", 0.375, 0.125, 0.2289], ["Ge", 0.125, 0.875, 0.2289], ["Ge", 0.375, 0.625, 0.2289], ["Ge", 0.625, 0.375, 0.2289], ["Ge", 0.875, 0.125, 0.2289], ["Ge", 0.625, 0.875, 0.2289], ["Ge", 0.875, 0.625, 0.2289], ["Ge", 0.0, 0.25, 0.1831], ["Ge", 0.25, 0.0, 0.1831], ["Ge", 0.0, 0.75, 0.1831], ["Ge", 0.25, 0.5, 0.1831], ["Ge", 0.5, 0.25, 0.1831], ["Ge", 0.75, 0.0, 0.1831], ["Ge", 0.5, 0.75, 0.1831], ["Ge", 0.75, 0.5, 0.1831], ["Ge", 0.125, 0.125, 0.1373], ["Ge", 0.375, 0.375, 0.1373], ["Ge", 0.125, 0.625, 0.1373], ["Ge", 0.375, 0.875, 0.1373], ["Ge", 0.625, 0.125, 0.1373], ["Ge", 0.875, 0.375, 0.1373], ["Ge", 0.625, 0.625, 0.1373], ["Ge", 0.875, 0.875, 0.1373], ["Ge", 0.0064, 0.996, 0.0892], ["Ge", 0.2587, 0.2462, 0.09], ["Ge", 0.0032, 0.4947, 0.0929], ["Ge", 0.2528, 0.7495, 0.0891], ["Ge", 0.504, 0.9966, 0.0883], ["Ge", 0.7592, 0.2426, 0.0916], ["Ge", 0.501, 0.4938, 0.0915], ["Ge", 0.7522, 0.7525, 0.0922], ["Ge", 0.1294, 0.3723, 0.0475], ["Ge", 0.3864, 0.1253, 0.0402], ["Ge", 0.1366, 0.8796, 0.0403], ["Ge", 0.3782, 0.6179, 0.0453], ["Ge", 0.6294, 0.3632, 0.0488], ["Ge", 0.8864, 0.1237, 0.0431], ["Ge", 0.6343, 0.8708, 0.0421], ["Ge", 0.8825, 0.6273, 0.0507], ["Ge", 0.0332, 0.2316, 0.9987], ["Ge", 0.2481, 0.0223, 0.9915], ["Ge", 0.0184, 0.7311, 0.0012], ["Ge", 0.2288, 0.5152, 0.0012], ["Ge", 0.5437, 0.2255, 0.9962], ["Ge", 0.7585, 0.0062, 0.9959], ["Ge", 0.5256, 0.7177, 0.0017], ["Ge", 0.7379, 0.5125, 0.011], ["O", 0.8909, 0.5719, 0.641], ["Hf", 0.6903, 0.7211, 0.561], ["Hf", 0.9491, 0.5166, 0.5764], ["O", 0.7758, 0.5693, 0.5672], ["Hf", 0.4268, 0.7256, 0.6421], ["Hf", 0.2496, 0.3588, 0.8215], ["O", 0.3603, 0.0593, 0.5763], ["O", 0.0583, 0.0306, 0.7778], ["O", 0.8189, 0.7656, 0.7786], ["Hf", 0.1185, 0.3907, 0.9119], ["La", 0.6755, 0.1161, 0.8958], ["O", 0.5945, 0.1595, 0.6228], ["O", 0.8626, 0.1982, 0.8678], ["O", 0.022, 0.9198, 0.5915], ["O", 0.2498, 0.4414, 0.9518], ["O", 0.6519, 0.2948, 0.8459], ["O", 0.3922, 0.1589, 0.7578], ["O", 0.8209, 0.7727, 0.5129], ["O", 0.3415, 0.6478, 0.6958], ["Hf", 0.8469, 0.6073, 0.9234], ["Hf", 0.834, 0.3514, 0.8408], ["O", 0.2007, 0.2675, 0.8763], ["Hf", 0.7003, 0.256, 0.5878], ["Hf", 0.9533, 0.7859, 0.6356], ["O", 0.654, 0.1181, 0.9787], ["O", 0.5874, 0.3916, 0.6161], ["O", 0.0752, 0.0568, 0.6932], ["O", 0.5799, 0.2697, 0.5418], ["O", 0.3537, 0.8387, 0.4945], ["O", 0.0009, 0.6897, 0.5808], ["La", 0.4937, 0.2503, 0.6824], ["O", 0.6398, 0.5489, 0.6895], ["O", 0.7725, 0.5098, 0.8711], ["O", 0.4682, 0.5083, 0.5216], ["Hf", 0.9612, 0.9452, 0.7248], ["O", 0.126, 0.1604, 0.6096], ["Hf", 0.048, 0.5898, 0.8511], ["O", 0.8865, 0.9594, 0.6605], ["O", 0.2465, 0.0106, 0.8401], ["O", 0.0102, 0.2987, 0.9484], ["Hf", 0.2062, 0.3055, 0.6351], ["O", 0.8331, 0.3786, 0.5998], ["O", 0.8999, 0.5015, 0.7213], ["O", 0.6328, 0.6574, 0.49], ["Hf", 0.2512, 0.4953, 0.7112], ["O", 0.276, 0.1719, 0.677], ["O", 0.5841, 0.055, 0.7895], ["Hf", 0.9637, 0.6536, 0.7437], ["O", 0.3589, 0.8661, 0.6829], ["O", 0.3279, 0.2705, 0.4973], ["O", 0.3513, 0.8302, 0.5975], ["O", 0.1224, 0.7625, 0.5032], ["O", 0.3495, 0.5869, 0.6109], ["O", 0.9387, 0.2285, 0.6649], ["O", 0.4739, 0.7587, 0.9519], ["La", 0.0515, 0.1373, 0.8458], ["Hf", 0.7144, 0.5098, 0.632], ["O", 0.1629, 0.2435, 0.7851], ["O", 0.6286, 0.6048, 0.9864], ["Hf", 0.4522, 0.9823, 0.7407], ["O", 0.5841, 0.8687, 0.562], ["O", 0.9379, 0.7555, 0.9523], ["O", 0.6898, 0.559, 0.7779], ["Hf", 0.9471, 0.4004, 0.6674], ["O", 0.4212, 0.3578, 0.8296], ["Hf", 0.9624, 0.0978, 0.6273], ["O", 0.2809, 0.4796, 0.7728], ["O", 0.8143, 0.1175, 0.5923], ["O", 0.6671, 0.1442, 0.4702], ["Hf", 0.4529, 0.4782, 0.5842], ["O", 0.15, 0.7269, 0.8397], ["O", 0.9666, 0.97, 0.4992], ["O", 0.7312, 0.7416, 0.912], ["O", 0.5304, 0.2848, 0.9446], ["Hf", 0.228, 0.7821, 0.7168], ["O", 0.3448, 0.3948, 0.6708], ["Hf", 0.8849, 0.8739, 0.8955], ["O", 0.4015, 0.8274, 0.8631], ["Hf", 0.3839, 0.9971, 0.8827], ["Hf", 0.5569, 0.7772, 0.8951], ["O", 0.0006, 0.4971, 0.5155], ["Hf", 0.1945, 0.1287, 0.7364], ["La", 0.5396, 0.4197, 0.8905], ["O", 0.4773, 0.0538, 0.5074], ["O", 0.011, 0.3905, 0.8516], ["La", 0.3525, 0.6505, 0.8272], ["O", 0.9382, 0.5769, 0.8015], ["O", 0.1384, 0.1259, 0.4751], ["O", 0.8275, 0.3299, 0.7796], ["O", 0.1327, 0.6324, 0.9864], ["O", 0.1294, 0.1191, 0.9799], ["O", 0.0675, 0.4169, 0.6128], ["O", 0.0145, 0.5451, 0.913], ["Hf", 0.5201, 0.2203, 0.8024], ["O", 0.3478, 0.3223, 0.5888], ["O", 0.4721, 0.1376, 0.8601], ["La", 0.6717, 0.9732, 0.6351], ["O", 0.8061, 0.4738, 0.9621], ["O", 0.6411, 0.775, 0.8324], ["O", 0.7922, 0.8019, 0.6033], ["O", 0.7782, 0.9592, 0.8541], ["O", 0.5811, 0.7999, 0.6589], ["O", 0.2633, 0.9703, 0.7443], ["La", 0.6772, 0.7231, 0.7179], ["Hf", 0.4223, 0.912, 0.5464], ["O", 0.5754, 0.6236, 0.6012], ["O", 0.5558, 0.9548, 0.9034], ["O", 0.5645, 0.8525, 0.7564], ["O", 0.587, 0.3129, 0.7489], ["O", 0.0249, 0.9315, 0.8637], ["O", 0.289, 0.7821, 0.7781], ["O", 0.5319, 0.0472, 0.6923], ["O", 0.9097, 0.7084, 0.8669], ["O", 0.8195, 0.9838, 0.9433], ["O", 0.8902, 0.764, 0.6986], ["O", 0.2112, 0.5032, 0.8591], ["O", 0.3071, 0.0015, 0.9402], ["Hf", 0.9901, 0.8293, 0.5358], ["O", 0.5085, 0.6083, 0.8749], ["Hf", 0.156, 0.8869, 0.8094], ["Hf", 0.7284, 0.4199, 0.7381], ["Hf", 0.7635, 0.6524, 0.8249], ["O", 0.7618, 0.3706, 0.6765], ["O", 0.1238, 0.6213, 0.719], ["O", 0.1226, 0.3775, 0.6914], ["La", 0.2338, 0.9853, 0.6338], ["Hf", 0.4201, 0.2042, 0.5445], ["O", 0.1115, 0.8247, 0.6669], ["Hf", 0.7032, 0.9225, 0.7956], ["O", 0.8481, 0.3434, 0.4796], ["O", 0.8098, 0.9866, 0.7501], ["O", 0.0622, 0.815, 0.7551]]}, "structure_after_r2scan_melt": {"lattice_angstrom": [[11.361, 0.0, 0.0], [0.0, 11.361, 0.0], [0.0, 0.0, 31.021]], "sites_fractional": [["Ge", 0.0275, 0.0159, 0.4521], ["Ge", 0.2387, 0.2243, 0.4583], ["Ge", 0.9297, 0.4604, 0.4691], ["Ge", 0.2498, 0.7888, 0.4828], ["Ge", 0.5477, 0.0343, 0.4616], ["Ge", 0.7549, 0.2313, 0.4484], ["Ge", 0.4937, 0.5582, 0.4683], ["Ge", 0.7301, 0.7393, 0.4616], ["Ge", 0.1189, 0.3809, 0.4146], ["Ge", 0.3889, 0.1234, 0.4153], ["Ge", 0.1404, 0.8606, 0.4159], ["Ge", 0.3543, 0.6517, 0.4199], ["Ge", 0.6347, 0.3683, 0.4086], ["Ge", 0.8868, 0.1185, 0.4064], ["Ge", 0.6348, 0.8852, 0.4133], ["Ge", 0.8724, 0.623, 0.4141], ["Ge", 0.0063, 0.2554, 0.3663], ["Ge", 0.2546, 0.9988, 0.3693], ["Ge", 0.0015, 0.7541, 0.3688], ["Ge", 0.2536, 0.5042, 0.3696], ["Ge", 0.4994, 0.2508, 0.3654], ["Ge", 0.7529, 0.9984, 0.3641], ["Ge", 0.4992, 0.7567, 0.3705], ["Ge", 0.7488, 0.5045, 0.3661], ["Ge", 0.125, 0.125, 0.3205], ["Ge", 0.375, 0.375, 0.3205], ["Ge", 0.125, 0.625, 0.3205], ["Ge", 0.375, 0.875, 0.3205], ["Ge", 0.625, 0.125, 0.3205], ["Ge", 0.875, 0.375, 0.3205], ["Ge", 0.625, 0.625, 0.3205], ["Ge", 0.875, 0.875, 0.3205], ["Ge", 0.0, 0.0, 0.2747], ["Ge", 0.25, 0.25, 0.2747], ["Ge", 0.0, 0.5, 0.2747], ["Ge", 0.25, 0.75, 0.2747], ["Ge", 0.5, 0.0, 0.2747], ["Ge", 0.75, 0.25, 0.2747], ["Ge", 0.5, 0.5, 0.2747], ["Ge", 0.75, 0.75, 0.2747], ["Ge", 0.125, 0.375, 0.2289], ["Ge", 0.375, 0.125, 0.2289], ["Ge", 0.125, 0.875, 0.2289], ["Ge", 0.375, 0.625, 0.2289], ["Ge", 0.625, 0.375, 0.2289], ["Ge", 0.875, 0.125, 0.2289], ["Ge", 0.625, 0.875, 0.2289], ["Ge", 0.875, 0.625, 0.2289], ["Ge", 0.0, 0.25, 0.1831], ["Ge", 0.25, 0.0, 0.1831], ["Ge", 0.0, 0.75, 0.1831], ["Ge", 0.25, 0.5, 0.1831], ["Ge", 0.5, 0.25, 0.1831], ["Ge", 0.75, 0.0, 0.1831], ["Ge", 0.5, 0.75, 0.1831], ["Ge", 0.75, 0.5, 0.1831], ["Ge", 0.125, 0.125, 0.1373], ["Ge", 0.375, 0.375, 0.1373], ["Ge", 0.125, 0.625, 0.1373], ["Ge", 0.375, 0.875, 0.1373], ["Ge", 0.625, 0.125, 0.1373], ["Ge", 0.875, 0.375, 0.1373], ["Ge", 0.625, 0.625, 0.1373], ["Ge", 0.875, 0.875, 0.1373], ["Ge", 0.0032, 0.9968, 0.0901], ["Ge", 0.2529, 0.2496, 0.0898], ["Ge", 0.0002, 0.4929, 0.0925], ["Ge", 0.2548, 0.7488, 0.0909], ["Ge", 0.5012, 0.0043, 0.0892], ["Ge", 0.7525, 0.2485, 0.0926], ["Ge", 0.4966, 0.5021, 0.0909], ["Ge", 0.7472, 0.7544, 0.0931], ["Ge", 0.1218, 0.3728, 0.044], ["Ge", 0.3866, 0.1377, 0.04], ["Ge", 0.1334, 0.8722, 0.043], ["Ge", 0.3779, 0.6303, 0.0422], ["Ge", 0.6368, 0.3825, 0.0477], ["Ge", 0.8784, 0.1241, 0.0448], ["Ge", 0.6143, 0.8677, 0.0442], ["Ge", 0.8787, 0.6326, 0.0528], ["Ge", 0.0202, 0.2214, 0.9963], ["Ge", 0.2487, 0.0165, 0.9988], ["Ge", 0.0049, 0.7311, 0.0017], ["Ge", 0.2195, 0.5276, 0.002], ["Ge", 0.5479, 0.2546, 0.996], ["Ge", 0.7298, 0.0158, 0.0036], ["Ge", 0.5148, 0.7346, 0.9892], ["Ge", 0.741, 0.5347, 0.0063], ["O", 0.8361, 0.4722, 0.6765], ["Hf", 0.7473, 0.3321, 0.6482], ["Hf", 0.8754, 0.3616, 0.554], ["O", 0.6599, 0.1437, 0.4804], ["Hf", 0.4685, 0.4046, 0.6772], ["Hf", 0.4543, 0.5503, 0.8308], ["O", 0.5041, 0.5606, 0.6995], ["O", 0.2224, 0.7875, 0.7858], ["O", 0.68, 0.7779, 0.6886], ["Hf", 0.1775, 0.7131, 0.85], ["La", 0.1124, 0.1065, 0.9], ["O", 0.4828, 0.2756, 0.5639], ["O", 0.8189, 0.7058, 0.8785], ["O", 0.788, 0.7845, 0.5131], ["O", 0.5078, 0.107, 0.8973], ["O", 0.726, 0.7363, 0.7843], ["O", 0.845, 0.2175, 0.6901], ["O", 0.5557, 0.4209, 0.4531], ["O", 0.1828, 0.3537, 0.8066], ["Hf", 0.8241, 0.8726, 0.9013], ["Hf", 0.945, 0.6028, 0.9125], ["O", 0.7407, 0.2525, 0.8869], ["Hf", 0.5431, 0.4491, 0.5725], ["Hf", 0.1045, 0.7078, 0.5837], ["O", 0.2843, 0.12, 0.8385], ["O", 0.0225, 0.4112, 0.7435], ["O", 0.9108, 0.6905, 0.7203], ["O", 0.5156, 0.9798, 0.5119], ["O", 0.1875, 0.8427, 0.6103], ["O", 0.0839, 0.6116, 0.6401], ["La", 0.6201, 0.1846, 0.7465], ["O", 0.8938, 0.254, 0.6042], ["O", 0.8105, 0.4874, 0.9573], ["O", 0.5221, 0.9596, 0.6277], ["Hf", 0.0129, 0.2546, 0.7043], ["O", 0.7064, 0.3554, 0.5638], ["Hf", 0.0523, 0.7502, 0.7587], ["O", 0.8882, 0.951, 0.6787], ["O", 0.0754, 0.4817, 0.8894], ["O", 0.2742, 0.8637, 0.8636], ["Hf", 0.0862, 0.9503, 0.6583], ["O", 0.642, 0.351, 0.704], ["O", 0.0434, 0.1209, 0.6625], ["O", 0.7783, 0.0128, 0.578], ["Hf", 0.3388, 0.1552, 0.701], ["O", 0.3954, 0.459, 0.6129], ["O", 0.2809, 0.4735, 0.9556], ["Hf", 0.1621, 0.1755, 0.7894], ["O", 0.1089, 0.8443, 0.7069], ["O", 0.9906, 0.9726, 0.6007], ["O", 0.399, 0.811, 0.6676], ["O", 0.1389, 0.7188, 0.5171], ["O", 0.8158, 0.5048, 0.7897], ["O", 0.4689, 0.9593, 0.8248], ["O", 0.2612, 0.2597, 0.9046], ["La", 0.9718, 0.4058, 0.8227], ["Hf", 0.9938, 0.5396, 0.6903], ["O", 0.6815, 0.9296, 0.868], ["O", 0.6337, 0.6288, 0.9828], ["Hf", 0.5429, 0.8935, 0.6907], ["O", 0.2269, 0.5841, 0.5801], ["O", 0.9298, 0.886, 0.7744], ["O", 0.0725, 0.3912, 0.663], ["Hf", 0.2117, 0.4655, 0.6292], ["O", 0.0604, 0.7242, 0.8949], ["Hf", 0.8911, 0.9094, 0.5516], ["O", 0.601, 0.4181, 0.6325], ["O", 0.6932, 0.159, 0.6361], ["O", 0.8842, 0.5064, 0.5872], ["Hf", 0.3482, 0.9293, 0.6198], ["O", 0.12, 0.0, 0.812], ["O", 0.608, 0.6613, 0.4807], ["O", 0.4718, 0.8194, 0.7498], ["O", 0.5485, 0.2071, 0.8221], ["Hf", 0.5879, 0.846, 0.798], ["O", 0.9271, 0.7435, 0.5756], ["Hf", 0.2939, 0.9457, 0.8041], ["O", 0.1924, 0.257, 0.7276], ["Hf", 0.4052, 0.2194, 0.8654], ["Hf", 0.6635, 0.1198, 0.8587], ["O", 0.4379, 0.512, 0.5193], ["Hf", 0.2095, 0.4364, 0.7499], ["La", 0.4462, 0.9054, 0.8991], ["O", 0.1327, 0.1164, 0.4743], ["O", 0.2946, 0.9833, 0.9462], ["La", 0.3385, 0.6773, 0.7196], ["O", 0.3359, 0.5333, 0.781], ["O", 0.2839, 0.2766, 0.5091], ["O", 0.4923, 0.061, 0.7063], ["O", 0.0544, 0.6421, 0.8112], ["O", 0.0888, 0.6078, 0.9807], ["O", 0.022, 0.4408, 0.5148], ["O", 0.9326, 0.9823, 0.8728], ["Hf", 0.7019, 0.4067, 0.9107], ["O", 0.1872, 0.3531, 0.58], ["O", 0.5661, 0.3416, 0.9498], ["La", 0.5863, 0.0931, 0.572], ["O", 0.9075, 0.7401, 0.9574], ["O", 0.282, 0.0653, 0.756], ["O", 0.6351, 0.5999, 0.5714], ["O", 0.0024, 0.1484, 0.7586], ["O", 0.3478, 0.247, 0.6453], ["O", 0.2583, 0.0189, 0.6621], ["La", 0.6933, 0.5687, 0.7249], ["Hf", 0.7938, 0.6272, 0.555], ["O", 0.2927, 0.4712, 0.6902], ["O", 0.9964, 0.2425, 0.9416], ["O", 0.026, 0.1943, 0.8377], ["O", 0.5862, 0.5371, 0.7898], ["O", 0.7742, 0.1127, 0.8065], ["O", 0.3978, 0.396, 0.86], ["O", 0.2992, 0.5982, 0.8681], ["O", 0.7796, 0.9561, 0.9544], ["O", 0.6297, 0.1265, 0.9859], ["O", 0.6723, 0.9502, 0.7458], ["O", 0.837, 0.4874, 0.8746], ["O", 0.1231, 0.104, 0.986], ["Hf", 0.8637, 0.0928, 0.6332], ["O", 0.5237, 0.7214, 0.8408], ["Hf", 0.2433, 0.4367, 0.8961], ["Hf", 0.7266, 0.5973, 0.8311], ["Hf", 0.8101, 0.8513, 0.7237], ["O", 0.6083, 0.5076, 0.8728], ["O", 0.431, 0.2861, 0.7273], ["O", 0.3447, 0.0643, 0.5778], ["La", 0.2265, 0.4802, 0.5178], ["Hf", 0.3237, 0.2374, 0.5784], ["O", 0.8194, 0.5299, 0.5029], ["Hf", 0.9388, 0.0402, 0.809], ["O", 0.8595, 0.3128, 0.4827], ["O", 0.1334, 0.6022, 0.73], ["O", 0.9579, 0.9805, 0.5007]]}, "structure_after_r2scan": {"lattice_angstrom": [[11.361, 0.0, 0.0], [0.0, 11.361, 0.0], [0.0, 0.0, 31.021]], "sites_fractional": [["Ge", 0.0227, 0.0098, 0.4528], ["Ge", 0.23, 0.2178, 0.4601], ["Ge", 0.9263, 0.4602, 0.4716], ["Ge", 0.2511, 0.7865, 0.485], ["Ge", 0.5466, 0.0312, 0.4657], ["Ge", 0.7542, 0.2306, 0.4476], ["Ge", 0.4927, 0.5513, 0.4691], ["Ge", 0.7257, 0.7411, 0.4638], ["Ge", 0.1213, 0.3738, 0.4145], ["Ge", 0.3837, 0.1183, 0.415], ["Ge", 0.1386, 0.8587, 0.4173], ["Ge", 0.3484, 0.6465, 0.421], ["Ge", 0.6321, 0.3645, 0.4076], ["Ge", 0.8852, 0.1136, 0.4068], ["Ge", 0.6265, 0.8812, 0.413], ["Ge", 0.8707, 0.6251, 0.4152], ["Ge", 0.0031, 0.2526, 0.3661], ["Ge", 0.2504, 0.9949, 0.3692], ["Ge", 0.003, 0.7506, 0.369], ["Ge", 0.2511, 0.5026, 0.3701], ["Ge", 0.4953, 0.2462, 0.366], ["Ge", 0.7502, 0.9966, 0.3649], ["Ge", 0.4926, 0.749, 0.3706], ["Ge", 0.7514, 0.5032, 0.3665], ["Ge", 0.125, 0.125, 0.3205], ["Ge", 0.375, 0.375, 0.3205], ["Ge", 0.125, 0.625, 0.3205], ["Ge", 0.375, 0.875, 0.3205], ["Ge", 0.625, 0.125, 0.3205], ["Ge", 0.875, 0.375, 0.3205], ["Ge", 0.625, 0.625, 0.3205], ["Ge", 0.875, 0.875, 0.3205], ["Ge", 0.0, 0.0, 0.2747], ["Ge", 0.25, 0.25, 0.2747], ["Ge", 0.0, 0.5, 0.2747], ["Ge", 0.25, 0.75, 0.2747], ["Ge", 0.5, 0.0, 0.2747], ["Ge", 0.75, 0.25, 0.2747], ["Ge", 0.5, 0.5, 0.2747], ["Ge", 0.75, 0.75, 0.2747], ["Ge", 0.125, 0.375, 0.2289], ["Ge", 0.375, 0.125, 0.2289], ["Ge", 0.125, 0.875, 0.2289], ["Ge", 0.375, 0.625, 0.2289], ["Ge", 0.625, 0.375, 0.2289], ["Ge", 0.875, 0.125, 0.2289], ["Ge", 0.625, 0.875, 0.2289], ["Ge", 0.875, 0.625, 0.2289], ["Ge", 0.0, 0.25, 0.1831], ["Ge", 0.25, 0.0, 0.1831], ["Ge", 0.0, 0.75, 0.1831], ["Ge", 0.25, 0.5, 0.1831], ["Ge", 0.5, 0.25, 0.1831], ["Ge", 0.75, 0.0, 0.1831], ["Ge", 0.5, 0.75, 0.1831], ["Ge", 0.75, 0.5, 0.1831], ["Ge", 0.125, 0.125, 0.1373], ["Ge", 0.375, 0.375, 0.1373], ["Ge", 0.125, 0.625, 0.1373], ["Ge", 0.375, 0.875, 0.1373], ["Ge", 0.625, 0.125, 0.1373], ["Ge", 0.875, 0.375, 0.1373], ["Ge", 0.625, 0.625, 0.1373], ["Ge", 0.875, 0.875, 0.1373], ["Ge", 0.0015, 0.9979, 0.0896], ["Ge", 0.2508, 0.2529, 0.0892], ["Ge", 0.9998, 0.4962, 0.0919], ["Ge", 0.2503, 0.7504, 0.0907], ["Ge", 0.497, 0.005, 0.0895], ["Ge", 0.7547, 0.2492, 0.0915], ["Ge", 0.4935, 0.5029, 0.0901], ["Ge", 0.7433, 0.7586, 0.0935], ["Ge", 0.1189, 0.3726, 0.0425], ["Ge", 0.3857, 0.142, 0.0402], ["Ge", 0.131, 0.875, 0.0422], ["Ge", 0.3755, 0.6366, 0.0417], ["Ge", 0.6347, 0.3845, 0.0485], ["Ge", 0.8771, 0.1239, 0.0434], ["Ge", 0.6114, 0.8673, 0.0449], ["Ge", 0.8751, 0.6345, 0.0529], ["Ge", 0.02, 0.2231, 0.9946], ["Ge", 0.2513, 0.0152, 0.9988], ["Ge", 0.0003, 0.734, 0.0016], ["Ge", 0.2139, 0.5303, 0.0008], ["Ge", 0.5474, 0.2526, 0.9961], ["Ge", 0.7273, 0.0118, 0.0035], ["Ge", 0.514, 0.7368, 0.9893], ["Ge", 0.738, 0.5363, 0.0063], ["O", 0.8389, 0.476, 0.6794], ["Hf", 0.7545, 0.3315, 0.6543], ["Hf", 0.8621, 0.3548, 0.5541], ["O", 0.6591, 0.1401, 0.4794], ["Hf", 0.4721, 0.4067, 0.6787], ["Hf", 0.4583, 0.5503, 0.8323], ["O", 0.5079, 0.5622, 0.7009], ["O", 0.225, 0.7856, 0.787], ["O", 0.6858, 0.7785, 0.6895], ["Hf", 0.1792, 0.7121, 0.8516], ["La", 0.1178, 0.1057, 0.9019], ["O", 0.4692, 0.2698, 0.5651], ["O", 0.8191, 0.7068, 0.8787], ["O", 0.7797, 0.7821, 0.516], ["O", 0.5142, 0.1037, 0.8977], ["O", 0.7295, 0.7367, 0.7857], ["O", 0.854, 0.2193, 0.6931], ["O", 0.5581, 0.4167, 0.4539], ["O", 0.1864, 0.3536, 0.8103], ["Hf", 0.8269, 0.8718, 0.9021], ["Hf", 0.948, 0.6049, 0.913], ["O", 0.7412, 0.2535, 0.8868], ["Hf", 0.5405, 0.4402, 0.5733], ["Hf", 0.1071, 0.7033, 0.5861], ["O", 0.2941, 0.1207, 0.8381], ["O", 0.0239, 0.4109, 0.7446], ["O", 0.9151, 0.6893, 0.7213], ["O", 0.5214, 0.9799, 0.5161], ["O", 0.191, 0.8366, 0.6122], ["O", 0.0874, 0.6062, 0.6415], ["La", 0.6266, 0.1807, 0.7469], ["O", 0.8873, 0.2491, 0.6041], ["O", 0.8111, 0.4902, 0.9578], ["O", 0.5267, 0.958, 0.6283], ["Hf", 0.023, 0.2503, 0.7051], ["O", 0.6918, 0.3409, 0.5559], ["Hf", 0.0566, 0.7497, 0.7598], ["O", 0.8912, 0.95, 0.6803], ["O", 0.076, 0.4883, 0.8886], ["O", 0.2751, 0.8618, 0.8652], ["Hf", 0.0914, 0.9465, 0.6591], ["O", 0.6508, 0.355, 0.708], ["O", 0.0482, 0.119, 0.6627], ["O", 0.779, 0.0095, 0.5809], ["Hf", 0.3397, 0.1509, 0.7026], ["O", 0.3986, 0.4612, 0.617], ["O", 0.2778, 0.4773, 0.9536], ["Hf", 0.1682, 0.1772, 0.7924], ["O", 0.1177, 0.8386, 0.7069], ["O", 0.9918, 0.9631, 0.6023], ["O", 0.4059, 0.8068, 0.6681], ["O", 0.1438, 0.7077, 0.5185], ["O", 0.8193, 0.5035, 0.791], ["O", 0.467, 0.9569, 0.8248], ["O", 0.2639, 0.259, 0.9046], ["La", 0.9701, 0.4022, 0.8244], ["Hf", 0.9973, 0.5372, 0.6927], ["O", 0.6852, 0.9284, 0.8651], ["O", 0.6265, 0.6245, 0.9827], ["Hf", 0.5484, 0.8925, 0.6925], ["O", 0.2272, 0.5791, 0.5809], ["O", 0.9358, 0.8861, 0.775], ["O", 0.0766, 0.387, 0.6651], ["Hf", 0.2178, 0.4604, 0.631], ["O", 0.0582, 0.7323, 0.8951], ["Hf", 0.8906, 0.9036, 0.5536], ["O", 0.6015, 0.3923, 0.6321], ["O", 0.6984, 0.1553, 0.6419], ["O", 0.8647, 0.4935, 0.5903], ["Hf", 0.3537, 0.9223, 0.6206], ["O", 0.1234, 0.0002, 0.8155], ["O", 0.605, 0.6556, 0.4802], ["O", 0.4809, 0.8174, 0.7508], ["O", 0.5521, 0.2036, 0.8219], ["Hf", 0.5916, 0.8454, 0.8004], ["O", 0.9295, 0.7356, 0.5772], ["Hf", 0.2952, 0.9435, 0.8053], ["O", 0.2012, 0.2598, 0.7312], ["Hf", 0.4125, 0.2187, 0.8667], ["Hf", 0.6684, 0.1184, 0.8588], ["O", 0.4369, 0.5068, 0.52], ["Hf", 0.2126, 0.4394, 0.7524], ["La", 0.4498, 0.9025, 0.9003], ["O", 0.1205, 0.1164, 0.4748], ["O", 0.2964, 0.9783, 0.9466], ["La", 0.3426, 0.6804, 0.7209], ["O", 0.3401, 0.5367, 0.7816], ["O", 0.2771, 0.2688, 0.5101], ["O", 0.4911, 0.0587, 0.7081], ["O", 0.0544, 0.643, 0.8122], ["O", 0.0834, 0.6104, 0.9786], ["O", 0.0174, 0.4308, 0.517], ["O", 0.9336, 0.9824, 0.8739], ["Hf", 0.702, 0.4055, 0.9126], ["O", 0.1873, 0.351, 0.5819], ["O", 0.567, 0.337, 0.9485], ["La", 0.5904, 0.0988, 0.5758], ["O", 0.9049, 0.7501, 0.9562], ["O", 0.2791, 0.0611, 0.7562], ["O", 0.6312, 0.5928, 0.5754], ["O", 0.0117, 0.1468, 0.7596], ["O", 0.3352, 0.2456, 0.6453], ["O", 0.2626, 0.0132, 0.6628], ["La", 0.6981, 0.5698, 0.7278], ["Hf", 0.7888, 0.6232, 0.5574], ["O", 0.2958, 0.4674, 0.693], ["O", 0.9946, 0.2428, 0.9403], ["O", 0.029, 0.1938, 0.8398], ["O", 0.5907, 0.5381, 0.7921], ["O", 0.7791, 0.1108, 0.8073], ["O", 0.4036, 0.3954, 0.8605], ["O", 0.3009, 0.5978, 0.8694], ["O", 0.7699, 0.9576, 0.9527], ["O", 0.6286, 0.123, 0.9857], ["O", 0.6758, 0.9515, 0.7467], ["O", 0.8413, 0.4891, 0.8761], ["O", 0.1247, 0.1034, 0.9846], ["Hf", 0.8649, 0.0884, 0.6357], ["O", 0.5279, 0.7219, 0.8418], ["Hf", 0.2442, 0.4342, 0.8944], ["Hf", 0.7307, 0.5964, 0.8327], ["Hf", 0.814, 0.8508, 0.7256], ["O", 0.6109, 0.5102, 0.8748], ["O", 0.4397, 0.2813, 0.7259], ["O", 0.3418, 0.0527, 0.5773], ["La", 0.2214, 0.4735, 0.5194], ["Hf", 0.3126, 0.2228, 0.5802], ["O", 0.8142, 0.5278, 0.5054], ["Hf", 0.9448, 0.041, 0.8102], ["O", 0.8544, 0.312, 0.4821], ["O", 0.1389, 0.6006, 0.7316], ["O", 0.9542, 0.9675, 0.5011]]}, "definitions": "The barrier for holes is the channel's valence edge less the insulator's, and that for electrons is the insulator's conduction edge less the channel's. By our own rule, the glass's valence edge passes over one filled level for every 20 anions, which in oxides usually puts it 0.2 to 0.7 eV under the highest, and with nitrogen can put it further. Its conduction edge passes over up to as many empty levels that are spread over fewer than ten atoms.", "run_times": ["r²SCAN and HSE06 on the channel's crystal in our DFT code (8 atoms): 44 s on 16 vCPUs (Intel Xeon).", "melt, quench and vibrations of the glass with PET-MAD, 6 runs (87 atoms): 775 to 842 s each on 4 vCPUs (Intel Xeon).", "r²SCAN relaxation of the glass in our DFT code, 6 runs (87 atoms): 113 to 552 s each on 16 vCPUs (AMD EPYC, Intel Xeon).", "levels of the glass in our DFT code, once with HSE06 and twice with dielectric-dependent PBE0, 6 runs (87 atoms): 281 to 565 s each on 16 vCPUs (AMD EPYC).", "melt and quench of the insulator on the channel with PET-MAD, 4 runs (220 atoms): 642 to 1,091 s each on 16 vCPUs (AMD EPYC, Intel Xeon).", "r²SCAN dynamics of the stack in our DFT code, 156 runs (220 atoms): 863 to 4,769 s each on 16 vCPUs (AMD EPYC, Intel Xeon).", "r²SCAN relaxation of the stack in our DFT code, 8 runs (220 atoms): 276 to 590 s each on 16 vCPUs (AMD EPYC, Intel Xeon)."]}